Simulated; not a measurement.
{"formula": "Sc4BiSbSe2", "space_group": "P2/m", "property": "electric field gradients and quadrupole couplings", "method": {"name": "r²SCAN", "program": "dft", "known_error": "In our tests on 74 crystals, 83 quadrupole couplings of various elements lay typically 10% from the measured ones, and within 25% four times in five, though small ones can be far off."}, "notes": ["The gradients are for atoms at rest. Vzz is the tensor's principal value of largest size. A coupling is the size of eQVzz/h, for the isotope's tabulated quadrupole moment Q (Stone, IAEA, INDC(NDS)-0833, 2021, and for Bi arXiv:2503.19488). A site's number counts its element's sites in the structure's order. The gradients are calculated with harder PAW data than usual, which can change the gradients at elements other than Bi by about a tenth.", "Spin–orbit coupling is left out, which can move the gradients at and beside Bi and Sb. In our tests it moved some heavy elements' by next to nothing, and Bi's in Bi₂Se₃ by over half."], "caution": "Some of these results are doubtful; see the notes after them.", "values": {"sites": {"Sc1": {"Vzz_1e21_V_per_m2": -0.11, "asymmetry": 0.91, "isotope": "45Sc", "quadrupole_coupling_size_MHz": 0.599, "highest_NQR_line_MHz": 0.117}, "Sc2": {"Vzz_1e21_V_per_m2": -0.2, "asymmetry": 0.1, "isotope": "45Sc", "quadrupole_coupling_size_MHz": 1.04, "highest_NQR_line_MHz": 0.223}, "Bi": {"Vzz_1e21_V_per_m2": -4.07, "asymmetry": 0.29, "Vzz_axis": "at 47° to its shortest bond (to Sc)", "isotope": "209Bi", "quadrupole_coupling_size_MHz": 41.5, "highest_NQR_line_MHz": 6.87}, "Sb": {"Vzz_1e21_V_per_m2": -0.68, "asymmetry": 0.36, "isotope": "121Sb", "quadrupole_coupling_size_MHz": 8.99, "highest_NQR_line_MHz": 2.63}, "Se1": {"Vzz_1e21_V_per_m2": -3.13, "asymmetry": 0.19}, "Se2": {"Vzz_1e21_V_per_m2": -2.8, "asymmetry": 0.06}}}, "structure": {"cell": {"a": 6.968, "b": 4.013, "c": 7.033, "beta": 109.26}, "sites": [["Sc", "2m", 0.249, 0, 0.7342], ["Sc", "2n", 0.2621, 0.5, 0.2704], ["Bi", "1a", 0, 0, 0], ["Sb", "1e", 0.5, 0.5, 0], ["Se", "1f", 0, 0.5, 0.5], ["Se", "1g", 0.5, 0, 0.5]], "relaxed_in": "r²SCAN", "starting_structure": "a calculated one from the Alexandria database"}, "ground_state": {"method": "r²SCAN", "program": "dft", "energy_above_hull_meV_per_atom": 47, "magnetic_order": "none"}, "notes_on_the_results": {"notes": ["By Löwdin's projections, Bi's p orbital along the axis of Vzz holds 1.38 electrons, and the two across it 1.33 each on average. These counts move charge from anions to cations, so they compare only between sites with like neighbours, and to about 0.03 electron. In our tests an imbalance of under 0.2 electron followed the gradient poorly.", "At Sc1, Sc2, Sb, Se1 and Se2, a coarser mesh of k-points may change the gradient by up to a quarter, or by 0.04 × 10²¹ V/m² where it is small.", "Where the asymmetry is near 1, Vzz's sign and axis say little."]}, "run_times": {"this_property": ["r²SCAN single point with electric field gradients, 2 runs (8 atoms, 800 eV cutoff): 45 s (1,008 k-points) and 2.1 min (2,000 k-points) on 16 vCPUs.", "r²SCAN single point (8 atoms, 432 k-points): 16 s on 16 vCPUs (AMD EPYC).", "Together these used 49 vCPU-minutes."]}}